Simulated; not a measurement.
{"formula": "CaPdAs", "space_group": "P6_3/mmc", "property": "orbital make-up of the electronic states", "method": {"name": "r²SCAN, with Löwdin's projections of the states", "program": "our DFT code", "known_error": "In our tests on 61 crystals, our DFT code and VASP agreed within 0.05 eV on a centre and 1 point on a share nine times in ten, but another choice of orbitals often changes a share by 10 to 60% of itself, and typically moves a centre by 0.1 eV, or by 0.3 for an early metal's d and 0.7 for a metal's p."}, "notes": ["Our DFT code projects the states on free atoms' orbitals, made orthogonal by Löwdin's method, and our own script averages over energy, so counts and shares are approximate.", "A shell's centre is the mean energy of the middle 80% of its filled states, over all its element's atoms, and its marks are the means around their 10% and 90% points. Its count includes its share of the bonds, so a formally empty shell has one too.", "Energies are from the Fermi level, and states are counted down to −12 eV, or −17 for As 4s and As 4p. A shell may have gaps between its marks, so its centre is a mean and needn't be a level. Weight in a distant band can pull a mark far out, and the centre too.", "Densities of states are of both spins, and are converged to about 5%, except beside narrow peaks and in dips. Those at the Fermi level are averaged over about 0.1 eV, so beside a steep edge they take in its tail.", "The rest of the states lies in shells that aren't named, such as most elements' outer s, or in no orbital, as between the atoms. Most metals' empty p shells aren't projected on, so their neighbours' counts and shares take in part of that weight.", "The empty d shell of Ca is projected on for the shares, and not for the counts.", "The d shell of Ca is wide enough to take in part of the neighbours' states, so its weight at the Fermi level can be too high."], "structure": {"cell": {"a": 4.23, "c": 8.278}, "sites": [["Ca", "2a", 0, 0, 0], ["Pd", "2c", "1/3", "2/3", 0.25], ["As", "2d", "1/3", "2/3", 0.75]], "relaxed_in": "r²SCAN", "starting_structure": "a calculated one from the Alexandria database"}, "values": {"filled_shells": {"Pd 4d": {"electrons_per_atom": 9.4, "centre_eV": -2.96, "lower_mark_eV": -4.5, "upper_mark_eV": -1.3}, "As 4s": {"electrons_per_atom": 1.7, "centre_eV": -10.98, "lower_mark_eV": -11.3, "upper_mark_eV": -6.8}, "As 4p": {"electrons_per_atom": 4.2, "centre_eV": -2.69, "lower_mark_eV": -4.8, "upper_mark_eV": -0.3}}, "states_at_the_fermi_level_per_eV_per_atom": 0.77, "mean_states_per_eV_per_atom_in_ranges_from_the_fermi_level": {"−1.5 to 0 eV": 0.7, "−0.3 to 0 eV": 0.9, "0 to 0.3 eV": 0.4, "0 to 1.5 eV": 0.2}, "shares_at_the_fermi_level_percent": {"As 4p": 49, "Pd 4d": 31, "Ca 3d": 15, "As 4s": 1, "the rest": 4}, "states_at_the_fermi_level_per_eV_per_atom_of_its_element": {"Ca 3d": 0.36, "Pd 4d": 0.72, "As 4s": 0.018, "As 4p": 1.12}}, "ground_state": {"method": "r²SCAN", "program": "our DFT code", "energy_above_hull_meV_per_atom": 10, "magnetic_order": "none"}, "notes_on_the_results": {"notes": ["Within 1.5 eV of the Fermi level the density of states, per eV and atom and averaged over about 0.1 eV, is highest (1.04) at −0.10 eV. It stays above half of that from −1.38 to +0.08 eV. Within 1.5 eV of the Fermi level it is lowest (0.089) at the upper end of that range.", "The remaining notes are on the crystal's structure and ground state.", "The crystal lies 10 meV per atom above another structure of this formula, one built by analogy with a form of BaPdAs, in space group P-6m2."]}, "run_times": {"this_property": ["Our DFT code, r²SCAN single point with density of states, 2 runs (6 atoms, 500 k-points, 2,592-point k-mesh for the density of states): 50 to 53 s each on 4 vCPUs (Intel Xeon).", "Of these, the runs added for the analysis of the shells (methods run: r²SCAN) used 3.5 vCPU-minutes.", "Of these, the runs added for the analysis of the Fermi level (methods run: r²SCAN) used 3.3 vCPU-minutes.", "A calculation may also rest on runs that weren't added for it."]}}